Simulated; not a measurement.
{"formula": "Pd2TiIn", "space_group": "Fm-3m", "property": "relaxed structure and ground state", "method": {"name": "LAK", "program": "VASP 6.6.1", "in_general": "The crystal is relaxed with density functional theory in VASP, a plane-wave PAW code, using LAK, a meta-GGA functional, with spin. DFT starts from a learned potential's guess (PET-MAD or PET-OMat) where that lies near the starting structure, and from the starting structure too where the guess goes far. A few collinear magnetic orders are tried wherever a moment survives, and the relaxation keeps the starting symmetry unless such an order lowers it. All this is at 0 K, for perfectly ordered crystals, without zero-point energy, spin–orbit coupling, a Hubbard U or long-range dispersion forces. VASP gives the energies, forces and stresses, and our own optimiser moves the atoms and the cell, with the stress corrected for the finite cutoff."}, "values": {"volume_Å3_per_atom": 17.32, "density_g_per_cm3": 9.0, "formation_energy_eV_per_atom": -0.499, "band_gap_eV": 0.0, "magnetic_order": "none"}, "structure": {"cell": {"a": 6.52}, "sites": [["Pd", "8c", 0.25, 0.25, 0.25], ["Ti", "4a", 0, 0, 0], ["In", "4b", 0.5, 0.5, 0.5]], "relaxed_in": "LAK", "starting_structure": "a calculated one from the Materials Cloud three-dimensional crystals database, as copied in the data set Massive Atomic Diversity", "before_relaxation": {"space_group": "Fm-3m", "cell": {"a": 6.359}, "sites": [["Pd", "8c", 0.25, 0.25, 0.25], ["Ti", "4a", 0, 0, 0], ["In", "4b", 0.5, 0.5, 0.5]]}}, "notes_on_the_results": {"notes": ["Relaxed Pd₂TiIn: space group Fm-3m, 4 atoms in the primitive cell, 17.32 Å³ per atom, 9.00 g/cm³", "Neighbours: Pd has 4 In at 2.82 Å, 4 Ti at 2.82 Å and 6 Pd at 3.26 Å. Ti has 8 Pd at 2.82 Å and 6 In at 3.26 Å. In has 8 Pd at 2.82 Å and 6 Ti at 3.26 Å.", "Formation energy: −0.499 eV per atom, from fcc Pd (space group Fm-3m, ferromagnetic in LAK, unlike the real metal), ω-Ti (space group P6/mmm, ferrimagnetic in LAK, unlike the real metal; LAK puts this form 16 meV per atom lower than hcp Ti) and tetragonal In (space group I4/mmm).", "Magnetism: no moments. No lower state came from starting with parallel spins. The first, coarse run had moments, which died in the relaxation.", "Band gap (LAK): none, so it is a metal. The density of states at the Fermi level, averaged over about 0.1 eV, is 0.87 per eV per atom."]}, "run_times": {"this_calculation": ["VASP, LAK single point, 3 runs (4 atoms, light settings): from 45 s (7×7×7 k-mesh) to 2.2 min (7×7×7 k-mesh, spin-polarised) on 4 vCPUs (AMD EPYC), summing to 4.2 min.", "The learned potential PET-OMat, finite-difference Hessian to precondition DFT's relaxation, 3 runs (4 atoms): 7 to 13 s each on 4 vCPUs, summing to 28 s.", "VASP, LAK relaxation, 2 runs (4 atoms, 7×7×7 k-mesh, spin-polarised, 4 steps): 7.2 to 7.7 min each on 4 vCPUs (AMD EPYC).", "VASP, LAK relaxation (4 atoms, 12×12×12 k-mesh, 3 steps): 3.4 min on 16 vCPUs (Intel Xeon).", "VASP, LAK single point with band energies (4 atoms, 9×9×9 k-mesh, bands at 72 k-points): 2.9 min on 4 vCPUs (AMD EPYC).", "Together these used 2.4 vCPU-hours."]}}